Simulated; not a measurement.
{"material": "amorphous Ge₄₀Se₃₉S₂₁", "family": "selector and phase-change alloys", "design": {"base": "Ge", "second": "Se", "second_percent": 39, "third": "S", "third_percent": 21, "fourth": null, "fourth_percent": 0}, "nominal_atomic_percent": {"Ge": 40.0, "S": 21.0, "Se": 39.0}, "method": "One cell of this glass, which learned potentials quenched from the melt and DFT then relaxed. One cell's values scatter about the glass's. The melts were cooled under a load, which was chosen to bring six trial glasses near their measured densities. So fast a quench leaves more disorder than a real glass has, and the composition may really crystallise or unmix. VASP then calculated the cells in r²SCAN+rVV10 at one k-point, without spin. A learned potential proposes how the ions follow a strain or a field, and directions in which it slides are pinned. That can leave one cell's modulus a fifth too high. The moduli are Voigt's averages, an upper bound. Neighbours are counted within 0.4 Å of the sum of their covalent radii but not across four-membered rings, and their means are over the atoms. The mean bond length averages each kind of bond's median. The formation energy is from the elements' crystals and molecules, with no correction. The electrons' responses are plain r²SCAN's. The spectrum is of independent electrons on a finer mesh, with the empty bands raised by HSE06's shift. Tauc's line is fitted where α is 100,000 to 400,000 per cm. The index is at 1550 nm, from that spectrum alone. The index leaves out the defects' absorption, below the Tauc gap or under 0.25 eV in r²SCAN. A nearly gapless cell's index can be a fifth from the others'.", "check_against_measurements": {"summary": "Against measurements on chalcogenide films and glasses, this method's mean error, and its root-mean-square error in a change, were: density 3% low and 4% (32 cases, and 1 with no value); Young's modulus 14% low and 20% (32 cases); index 7% high and 11% (18 cases); dielectric constant κ 4% high and 24% (8 cases, and 2 with no value); Tauc gap 22% low and 29% (27 cases). Over amorphous materials of all sorts, they were 1% high and 2% for 50 bond lengths, and 1% high and 13% for 53 coordination numbers. Between like materials the Tauc gap did no better than predicting no change. There were too few cases to judge dielectric constant κ. No formation energy or thermal conductivity was compared.", "properties": {"density": {"bar": "met", "least_change_taken_as_resolved": "10%"}, "Young's modulus": {"bar": "missed, with an error in a change of 20%, against a bar of 13% and 44% for predicting no change", "least_change_taken_as_resolved": "22%"}, "refractive index": {"bar": "missed, with an error in a change of 11%, against a bar of 3.5% and 22% for predicting no change", "least_change_taken_as_resolved": "13%"}, "mean bond length": {"bar": "missed, with an error in a change of 2.7% among films, against a bar of 2% and 22% for predicting no change", "least_change_taken_as_resolved": "4%"}, "mean coordination number": {"bar": "missed, with an error in a change of 13% (15% among films), against a bar of 10% and 69% for predicting no change", "least_change_taken_as_resolved": "17%"}}, "failed": {"Tauc gap, between like materials": "an error in a change of 29%, against a bar of 9% and 24% for predicting no change"}}, "atoms_in_the_cell": {"Ge": 40, "S": 21, "Se": 39}, "density_g_per_cm3": 4.194, "youngs_modulus_gpa": 29.045, "mean_coordination": 2.72, "mean_bond_length_angstrom": 2.366, "formation_energy_ev_per_atom": -0.207, "static_dielectric_constant": 13.205, "refractive_index": 2.767, "tauc_gap_ev": 1.425, "bulk_modulus_gpa": 20.101, "shear_modulus_gpa": 11.533, "electronic_dielectric_constant": 7.373, "hse06_gap_between_levels_at_gamma_ev": 1.478, "failures": [], "structure_from_the_learned_potential": {"cubic_cell_side_angstrom": 13.84, "positions_angstrom": {"Ge": [[1.585, 10.339, 9.069], [4.902, 2.358, 12.312], [13.249, 3.351, 1.839], [2.329, 4.854, 5.055], [1.386, 0.36, 1.379], [0.448, 9.178, 1.643], [7.399, 7.401, 1.869], [8.553, 1.612, 1.774], [12.354, 11.472, 6.716], [0.339, 2.734, 12.267], [6.729, 6.092, 9.992], [9.643, 8.385, 12.891], [0.874, 1.659, 4.787], [13.518, 13.477, 9.438], [5.754, 5.795, 12.925], [6.695, 12.84, 2.277], [8.484, 7.823, 9.326], [3.923, 13.619, 4.088], [3.558, 10.303, 1.555], [6.429, 12.287, 6.174], [11.142, 4.038, 5.842], [12.021, 9.43, 4.683], [5.192, 3.252, 6.594], [4.55, 10.659, 5.822], [3.505, 7.023, 7.748], [8.392, 3.34, 8.446], [2.151, 1.339, 11.261], [6.419, 13.803, 8.131], [7.206, 13.476, 11.528], [9.119, 10.181, 6.65], [9.253, 12.274, 13.485], [1.59, 8.36, 12.003], [1.907, 6.187, 13.555], [12.491, 5.328, 12.506], [0.418, 11.464, 12.328], [10.504, 5.913, 8.57], [13.378, 2.345, 7.546], [4.381, 7.093, 4.58], [9.202, 4.216, 2.999], [4.787, 9.351, 3.632]], "S": [[8.798, 2.24, 3.929], [6.303, 4.026, 8.887], [13.592, 9.432, 13.213], [1.895, 13.619, 9.719], [6.067, 0.12, 4.668], [8.394, 11.761, 5.258], [13.495, 6.148, 0.458], [9.338, 7.032, 0.833], [6.455, 1.16, 1.429], [0.467, 3.953, 4.236], [12.443, 1.506, 9.695], [3.017, 1.725, 3.668], [6.068, 12.487, 9.928], [7.005, 1.846, 11.705], [9.199, 3.564, 0.862], [11.144, 5.005, 3.795], [13.712, 13.13, 7.214], [9.902, 4.057, 9.876], [11.751, 11.644, 4.563], [5.655, 7.533, 0.489], [4.315, 12.625, 2.087]], "Se": [[8.013, 9.118, 11.376], [8.584, 1.016, 8.064], [1.384, 11.093, 2.53], [9.566, 13.275, 11.37], [7.804, 5.24, 11.96], [13.581, 9.443, 6.508], [0.42, 4.813, 11.004], [3.464, 3.213, 10.617], [5.632, 6.598, 6.495], [2.084, 7.231, 5.506], [4.952, 3.918, 0.267], [2.772, 12.242, 5.594], [1.536, 2.934, 0.541], [3.914, 9.599, 7.917], [7.31, 9.429, 7.912], [2.604, 10.663, 11.639], [11.208, 7.095, 11.485], [11.886, 2.995, 12.999], [12.692, 4.928, 7.382], [10.471, 10.332, 0.228], [10.045, 8.35, 5.454], [10.028, 13.599, 1.487], [7.161, 9.414, 3.12], [11.452, 1.763, 6.073], [13.584, 13.405, 13.377], [13.238, 0.936, 2.835], [3.662, 0.404, 12.855], [4.491, 1.203, 7.824], [0.867, 8.072, 9.753], [8.957, 4.832, 6.607], [2.236, 7.667, 1.722], [7.355, 5.627, 3.45], [4.051, 4.99, 3.461], [4.563, 6.538, 10.982], [12.364, 8.25, 2.689], [10.533, 11.302, 8.193], [12.77, 11.436, 10.455], [2.848, 3.923, 7.145], [6.875, 11.953, 13.383]]}}, "structure_relaxed_by_dft": {"cubic_cell_side_angstrom": 13.814, "positions_angstrom": {"Ge": [[1.682, 10.326, 8.964], [4.915, 2.381, 12.336], [13.038, 3.336, 1.719], [2.29, 4.832, 5.015], [1.406, 0.395, 1.415], [0.463, 9.131, 1.598], [7.409, 7.432, 1.826], [8.51, 1.624, 1.82], [12.328, 11.473, 6.707], [0.345, 2.646, 12.208], [6.679, 6.103, 9.897], [9.635, 8.403, 12.817], [0.777, 1.65, 4.759], [13.502, 13.437, 9.429], [5.707, 5.823, 12.873], [6.671, 12.813, 2.338], [8.455, 7.82, 9.261], [3.884, 13.568, 4.118], [3.556, 10.287, 1.607], [6.44, 12.241, 6.199], [11.122, 4.081, 5.902], [12.034, 9.4, 4.653], [5.245, 3.351, 6.53], [4.558, 10.599, 5.865], [3.426, 6.841, 7.767], [8.388, 3.344, 8.422], [2.191, 1.304, 11.25], [6.412, 0.001, 8.105], [7.167, 13.466, 11.516], [9.13, 10.15, 6.593], [9.201, 12.255, 13.483], [1.657, 8.323, 11.926], [1.924, 6.113, 13.495], [12.492, 5.279, 12.395], [0.462, 11.426, 12.282], [10.544, 5.969, 8.754], [13.373, 2.336, 7.61], [4.418, 7.051, 4.583], [9.175, 4.241, 3.065], [4.811, 9.32, 3.637]], "S": [[8.758, 2.256, 3.982], [6.273, 3.991, 8.892], [13.583, 9.402, 13.161], [1.921, 13.629, 9.642], [6.04, 0.107, 4.669], [8.413, 11.762, 5.229], [13.457, 6.134, 0.376], [9.319, 7.001, 0.754], [6.406, 1.177, 1.475], [0.456, 3.961, 4.179], [12.389, 1.457, 9.768], [2.958, 1.689, 3.671], [6.002, 12.511, 9.909], [7.021, 1.869, 11.736], [9.179, 3.584, 0.922], [11.107, 5.071, 3.854], [13.652, 13.179, 7.173], [9.873, 4.007, 9.901], [11.718, 11.618, 4.546], [5.611, 7.539, 0.5], [4.275, 12.589, 2.099]], "Se": [[8.041, 9.164, 11.289], [8.587, 1.015, 8.022], [1.358, 10.999, 2.623], [9.542, 13.297, 11.385], [7.745, 5.251, 11.893], [13.565, 9.442, 6.511], [0.461, 4.726, 10.928], [3.481, 3.194, 10.606], [5.617, 6.518, 6.54], [2.106, 7.218, 5.494], [4.945, 3.961, 0.293], [2.747, 12.184, 5.633], [1.464, 2.924, 0.562], [3.943, 9.499, 7.955], [7.291, 9.428, 7.832], [2.651, 10.649, 11.562], [11.209, 7.046, 11.354], [11.852, 2.954, 12.925], [12.732, 4.941, 7.394], [10.429, 10.32, 0.249], [10.049, 8.309, 5.418], [9.953, 13.549, 1.559], [7.185, 9.449, 3.061], [11.458, 1.796, 6.086], [13.57, 13.315, 13.406], [13.136, 0.951, 2.766], [3.684, 0.414, 12.889], [4.501, 1.238, 7.705], [0.902, 8.066, 9.686], [8.925, 4.857, 6.62], [2.209, 7.561, 1.721], [7.399, 5.752, 3.51], [4.047, 4.951, 3.461], [4.516, 6.583, 10.927], [12.353, 8.218, 2.659], [10.499, 11.262, 8.184], [12.774, 11.385, 10.424], [2.85, 3.927, 7.124], [6.824, 11.927, 13.345]]}}, "run_times": ["melt and quench on a learned NEP in LAMMPS, and an anneal on PET-MAD-S 1.6, 6 runs (100 atoms): 835 to 842 s each on 4 vCPUs (Intel Xeon).", "r²SCAN+rVV10 relaxation in VASP, 6 runs (100 atoms): 468 to 1,353 s each on 16 vCPUs (AMD EPYC, Intel Xeon).", "r²SCAN response to a field in VASP, 4 runs (100 atoms): 992 to 3,648 s each on 16 vCPUs (AMD EPYC, Intel Xeon).", "r²SCAN+rVV10 force constants in VASP, 4 runs (100 atoms): 473 to 790 s each on 16 vCPUs (AMD EPYC).", "r²SCAN+rVV10 elastic constants in VASP, 6 runs (100 atoms): 475 to 1,132 s each on 16 vCPUs (AMD EPYC, Intel Xeon).", "HSE06 levels in VASP, 4 runs (100 atoms): 127 to 198 s each on 16 vCPUs (AMD EPYC).", "r²SCAN optical spectrum in VASP, 4 runs (100 atoms): 549 to 804 s each on 16 vCPUs (AMD EPYC)."]}